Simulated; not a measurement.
{"formula": "YPd3", "space_group": "Pm-3m", "property": "optical response and colour of a metal", "method": {"name": "r²SCAN", "program": "dft", "known_error": "In our tests on 21 metals, its reflectance near 633 nm missed the measured one by 4 percentage points in the median, but by 19 to 28 in copper, TiN and AuAl₂, and in an earlier test by 38 in VN."}, "notes": ["The spectrum is that of independent particles, without local fields or spin–orbit coupling. The free electrons' damping isn't calculated, but taken as 0.1 eV. The transitions between bands are smeared by 0.1 eV, and their lifetimes, which would smooth peaks and dips, are left out.", "A reflectance is a flat surface's at normal incidence, and the colour is that of its mirror reflection in daylight. They and ε are means over polarisations. The film is free-standing and has that mean ε, and the sunlight is AM1.5G. The sphere is far smaller than the wavelength, and a value for a range is a mean over photon energy.", "The lowest plasmon is taken as the first energy at which ε₁ rises through zero with an ε₂ under 2, or under 5 if that zero is sharp. The strongest peak of energy loss can lie far higher."], "structure": {"cell": {"a": 4.095}, "sites": [["Y", "1a", 0, 0, 0], ["Pd", "3c", 0, 0.5, 0.5]], "relaxed_in": "r²SCAN", "starting_structure": "a measured one from the Crystallography Open Database"}, "values": {"unscreened_plasma_energy_of_free_electrons_eV": 4.73, "lowest_plasmon_eV": 0.95, "interband_onset_eV": 0.93, "width_of_clear_window_above_plasmon_eV": 0.0, "reflectance_percent": {"450 nm": 60, "550 nm": 49, "633 nm": 43, "650 nm": 41}, "permittivity_at_633_nm": {"ε1": 17, "ε2": 11}, "interband_ε2": {"0.5 eV": 0.44, "0.75 eV": 0.6, "1 eV": 1.5, "1.25 eV": 15, "1.5 eV": 7.7, "2 eV": 12, "3 eV": 23, "5 eV": 11}, "colour_CIELAB": {"L*": 75, "a*": 0, "b*": -10, "C*": 10}, "sunlight_absorbed_by_an_opaque_piece_percent": 51, "daylight_through_a_10_nm_film_percent": 21, "absorption_of_a_small_sphere_in_water_um2_per_um3": {"400 to 700 nm": 7.5, "700 to 1350 nm": 6.0}, "mean_interband_ε2_from_800_to_2500_nm": 5.2}, "ground_state": {"method": "r²SCAN", "program": "dft", "energy_above_hull_meV_per_atom": 0, "magnetic_order": "none"}, "notes_on_the_results": {"notes": ["With the transitions between bands, the lowest plasmon lies at 0.95 eV, where the mean ε₁ rises through zero and ε₂, with the free electrons' part, is 3.6. With such a loss a zero counts only if its width is under a fifth of its energy, and this one's is 0.09 eV, which depends on the assumed damping.", "Up to 8 eV, the mean ε₂ of the transitions between bands has local peaks of 14 at 1.3 eV, 34 at 2.7 eV and 15 at 4.3 eV. It first reaches 1 at 0.93 eV. It is over 1 at the plasmon, so no clear window, in which it would stay under 1, opens there.", "Between 0.5 and 5 eV, a small sphere of it in water absorbs with its most prominent peak at 0.91 eV, where its cross-section for each volume is 25 μm² per μm³ and ε is −3.1 + 3.9i. By 5 eV that cross-section has risen further, to 49. The sphere's plasmon needs ε₁ near −3.5 and a small ε₂."]}, "run_times": {"this_property": ["r²SCAN single point with independent-particle optics (4 atoms, 864 k-points, 42 empty bands): 1.8 min on 4 vCPUs (AMD EPYC)."]}}